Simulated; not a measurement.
{"title": "Electromigration: the electrons' wind on dissolved Mn as it jumps into a vacancy of Ir", "method": "Plane-wave PAW DFT, at 570 eV with a Fermi–Dirac smearing of 0.1 eV and no spin–orbit coupling, in a cell of 64 sites at the cold lattice. r²SCAN relaxed this named jump's ends, from shaken starts, and its path, by a nudged elastic band of five images, and searched its start and top for lower electronic states. Other routes through the crystal weren't searched here. On a spline through that band, and with no further relaxation, 15 images (half of them by symmetry) gave self-consistent Hamiltonians on 5×5×5 k-points, which the program projected on s, p and d orbitals on 2×2×2. The highest energy is that of a parabola through the top three. The wind is from our own script, and not from that program. It sets each Hamiltonian into the infinite crystal, solves for the scattered waves at the Fermi level (broadened by 0.06 eV) to all orders, fills them as a current would with one relaxation time for all, in both spins, and sums their work on the atom and its yielding neighbours. Between images it interpolates the Hamiltonians by a cubic, and takes more points of that wherever the force peaks. PBEsol and RPBE take the same path, scaled to each one's own volume of the crystal, and start from the same spin state. This is a jump in the bulk, whereas atoms in a thin line mostly move along its boundaries and faces.", "our tests": "From cells of 64 sites to ones of 108 or 125, r²SCAN's K changed by 1 to 11% for the own atoms of Al, Cu and Mo, by 9 µΩ·cm (over half of a value near zero) for Rh's, and by 40% for Ni in NiAl. From about 100 sites to twice as many, it changed by 7% for that jump and by 4% for one of Al in CuAl2. Twice as many images changed it by 2% or less for Mn in Cu and Nb in Al3Nb, by 3 and 12 µΩ·cm (17% and nearly all, of values near zero) for Ir in IrAl and Rh in RhSi, and by 6 to 48% for Co in Cu, Rh, Ir, W and Co2Si, whose electronic state seems to switch on the way. A band of 11 images changed it by at most 5% in five crooked jumps, and twice the broadening raised Mo's by 11%. On unrelaxed jumps in PBEsol, a rough second route through the program's own linear response gave the force at the top within about 15% in Cu and Al and 35% in Mo. The single relaxation time is untested, and matters most where electrons and holes nearly cancel.", "lab check": "This method missed its lab check. Against 14 firmly measured effective charges times resistivities, nearly all in noble or simple metals, the main method had the wrong sign in 1 (sodium, whose cold cell distorted), and erred by a factor of 1.7 on average, with a wrong sign counted as tenfold. Against 14 less certain ones it had the wrong sign in 4, and the factor was 3.3. In transition metals its sign was wrong in 3 of 4. Most measurements include the direct force, and laboratories differ severalfold. We found none for Ru, Mo, Rh, Ir, W or a compound.", "host": {"formula": "Ir", "structure": "fcc", "space group": "Fm-3m (225)", "a, b and c in r²SCAN, Å": [3.846, 3.846, 3.846]}, "jump": {"sites": "from the Ir site to another", "length, Å": 2.72, "in units of a, b and c": [0.0, 0.5, 0.5]}, "result": {"about": "K is the current's work over the whole jump, divided by the jump's length, the charge e and the current density. It's negative where the atom is pushed along the electrons' flow, towards the anode, and K over the metal's resistivity is the wind's part of this jump's effective charge Z*. The field's direct force isn't in it. An element's measured Z* combines all the jumps that carry it through the crystal, and a solute's also has the flow of vacancies around it.", "the wind's coefficient K, in µΩ·cm, for a current along the jump": {"r²SCAN": 25, "PBEsol": 29, "RPBE": 27}, "K with the Fermi level 0.05 eV lower and higher, in r²SCAN": [25, 26], "direction": "As calculated, with the current along the jump, the wind pushes it against the electrons' flow in each method, and their range is 15% of their mean. K's real sign may be the opposite, since this method often had the wrong sign against the few, uncertain measurements in transition metals.", "the size of its mean force at 10 MA/cm², in r²SCAN, eV/µm": 0.025, "the highest energy over the start, with no current, eV": {"r²SCAN": 1.14, "PBEsol": 1.46, "RPBE": 1.18}, "rates": {"about": "The common logarithm of (kT/h) exp(−E/kT), per second, for this jump once the vacancy is there, with the highest energy as E. The prefactor is assumed, so it may be a power of ten or two off. In our tests, larger cells changed such barriers by up to 7%, or by up to about 2.5 powers of ten at 105 °C.", "105 °C": {"r²SCAN": -2.3, "PBEsol": -6.6, "RPBE": -2.8}, "400 °C": {"r²SCAN": 4.6, "PBEsol": 2.2, "RPBE": 4.3}}}, "along the path, in r²SCAN": {"the atom's progress along the jump at each image, Å": [0.08, 0.25, 0.43, 0.61, 0.8, 0.98, 1.17, 1.36, 1.55, 1.74, 1.92, 2.11, 2.29, 2.47, 2.64], "energy at each image, eV": [0.0, 0.08, 0.26, 0.51, 0.76, 0.96, 1.09, 1.14, 1.09, 0.96, 0.76, 0.51, 0.26, 0.08, 0.0], "K in each stretch between images, µΩ·cm": [43, 53, 52, 35, 12, 0, -3, -3, 0, 12, 35, 52, 53, 43], "its nearest atoms in r²SCAN, Å": {"at the start": ["4 Ir at 2.69", "2 Ir at 2.70", "3 Ir at 2.74", "1 Ir at 2.75", "1 Ir at 2.79"], "at the top": ["4 Ir at 2.48"]}, "its moment at each image, μB": [3.5, 3.6, 3.7, 3.7, 3.8, 3.8, 3.8, 3.8, 3.8, 3.8, 3.8, 3.7, 3.7, 3.6, 3.5], "the whole defect's resistivity, µΩ·cm per at.%": {"by our script, with Ziman's formula, along the jump": {"at the start": 5.59, "at the middle image": 6.24}}}, "series": ["The electrons' wind on dissolved Mn in conductors for wiring", "The electrons' wind on atoms that jump 2.72 Å into a vacancy of Ir"], "structures, in r²SCAN": {"crystal": {"primitive vectors, Å": [[0.0, 1.9228, 1.9228], [1.9228, 0.0, 1.9228], [1.9228, 1.9228, 0.0]], "atoms, Å": ["Ir 0 0 0"], "supercell, in primitive vectors": [[4, 0, 0], [0, 4, 0], [0, 0, 4]]}, "the jump's two sites, Å": [[0.0, 0.0, 0.0], [0.0, 1.9228, 1.9228]], "the atom and its nearest at the start, from its first site": ["Mn 0 0.055 0.055", "Ir 1.938 1.926 0.008", "Ir 1.938 0.008 1.926", "Ir -1.938 0.008 1.926", "Ir -1.938 1.926 0.008", "Ir -0.001 -1.894 1.924", "Ir 0 1.924 -1.894", "Ir -1.913 0 -1.912", "Ir -1.913 -1.912 0", "Ir 1.913 0 -1.912", "Ir 1.913 -1.912 0", "Ir 0 -1.919 -1.918", "Ir 0 0.013 3.818", "Ir 0 3.819 0.013", "Ir -3.833 0 -0.001", "Ir 3.833 -0.001 0", "Ir 0 -3.83 -0.001", "Ir 0 -0.002 -3.83"], "the atom and its nearest at the top, from its first site": ["Mn 0 0.961 0.961", "Ir 2.044 1.951 -0.027", "Ir -2.044 -0.028 1.95", "Ir 2.045 -0.028 1.951", "Ir -2.045 1.951 -0.028", "Ir 0 -1.877 1.909", "Ir 0 1.909 -1.876", "Ir 0 0.014 3.799", "Ir 0 3.8 0.014", "Ir -1.905 -1.893 0", "Ir -1.905 0 -1.893", "Ir 1.905 3.816 1.922", "Ir 1.905 1.922 3.816", "Ir -1.906 1.922 3.816", "Ir -1.905 3.816 1.922", "Ir 1.906 0.001 -1.893", "Ir 1.905 -1.893 0.001", "Ir 0 3.818 3.817", "Ir 0 -1.895 -1.894"]}, "run_times": ["r²SCAN relaxation of the perfect crystal (1 atoms): 4 s on 8 vCPUs (AMD EPYC).", "r²SCAN relaxations and nudged elastic band in the DFT code (63 atoms): 3,051 s on 16 vCPUs (AMD EPYC).", "r²SCAN single points along a jump, with their models in local orbitals, in the DFT code (63 atoms): 2,487 s on 16 vCPUs (AMD EPYC).", "PBEsol stresses of the perfect crystal, for its volume, in the DFT code (1 atoms): 7 s on 8 vCPUs (AMD EPYC).", "PBEsol single points along a jump, with their models in local orbitals, in the DFT code (63 atoms): 1,791 s on 16 vCPUs (AMD EPYC).", "RPBE stresses of the perfect crystal, for its volume, in the DFT code (1 atoms): 7 s on 8 vCPUs (AMD EPYC).", "RPBE single points along a jump, with their models in local orbitals, in the DFT code (63 atoms): 7,318 s on 16 vCPUs (Intel Xeon).", "r²SCAN residual resistivity in the DFT code (63 atoms): 323 s on 16 vCPUs (AMD EPYC)."]}